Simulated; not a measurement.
{"formula": "GaSn2Bi", "space_group": "P4/mmm", "property": "optical response and colour of a metal", "method": {"name": "r²SCAN+rVV10", "program": "dft", "known_error": "In our tests on 21 metals, its reflectance near 633 nm missed the measured one by 4 percentage points in the median, but by 19 to 28 in copper, TiN and AuAl₂, and in an earlier test by 38 in VN."}, "notes": ["The spectrum is that of independent particles, without local fields or spin–orbit coupling. The free electrons' damping isn't calculated, but taken as 0.1 eV. The transitions between bands are smeared by 0.1 eV, and their lifetimes, which would smooth peaks and dips, are left out.", "A reflectance is a flat surface's at normal incidence, and the colour is that of its mirror reflection in daylight. They and ε are means over polarisations. The film is free-standing and has that mean ε, and the sunlight is AM1.5G. The sphere is far smaller than the wavelength, and a value for a range is a mean over photon energy. The dip is the lowest clear local minimum from 390 to 750 nm, and its place is only rough.", "The lowest plasmon is taken as the first energy at which ε₁ rises through zero with an ε₂ under 2, or under 5 if that zero is sharp. The strongest peak of energy loss can lie far higher. Over 8 eV ε₁ often grazes zero, so the plasmon can be many eV wide, and another zero could have counted. Its energy hasn't been tested against measurement."], "caution": "The crystal's structure or ground state is in some doubt; see the notes after the results.", "values": {"unscreened_plasma_energy_of_free_electrons_eV": 8.12, "least_unscreened_plasma_energy_over_polarisations_eV": 7.69, "polarisation_of_plasmon_and_onset": "along c", "lowest_plasmon_eV": 13.29, "interband_onset_eV": null, "reflectance_percent": {"450 nm": 79, "550 nm": 79, "633 nm": 81, "650 nm": 82}, "permittivity_at_633_nm": {"ε1": -30, "ε2": 24}, "dip_in_reflectance": {"wavelength_nm": 570, "reflectance_percent": 78}, "interband_ε2": {"0.5 eV": 201, "0.75 eV": 76, "1 eV": 50, "1.25 eV": 52, "1.5 eV": 41, "2 eV": 23, "3 eV": 14, "5 eV": 1.9}, "plasmonic_quality_−ε1/ε2_at_633_nm": 1.2, "colour_CIELAB": {"L*": 91, "a*": 1, "b*": 0, "C*": 1}, "sunlight_absorbed_by_an_opaque_piece_percent": 16, "daylight_through_a_10_nm_film_percent": 12, "width_of_hyperbolic_range_eV": 0.0, "absorption_of_a_small_sphere_in_water_um2_per_um3": {"400 to 700 nm": 6.3, "700 to 1350 nm": 1.4}, "mean_interband_ε2_from_800_to_2500_nm": 69}, "structure": {"cell": {"a": 4.634, "c": 4.897}, "sites": [["Ga", "1a", 0, 0, 0], ["Sn", "2e", 0, 0.5, 0.5], ["Bi", "1c", 0.5, 0.5, 0]], "relaxed_in": "r²SCAN+rVV10", "starting_structure": "a calculated one from the Alexandria database"}, "ground_state": {"method": "r²SCAN+rVV10", "program": "dft", "energy_above_hull_meV_per_atom": 208, "magnetic_order": "none"}, "notes_on_the_results": {"notes": ["The free electrons' plasma energy is 8.12 eV (7.7 across c and 8.9 along c). The plasmon is given for light polarised along c, where the crystal conducts best. With the transitions between bands, the lowest plasmon lies at 13.29 eV, where that polarisation's ε₁ rises through zero and ε₂, with the free electrons' part, is 0.23.", "For light polarised along c, the ε₂ of the transitions between bands is already over 1 at 0.3 eV, the lowest energy that is looked at, so no onset is given. A clear window, in which it stays under 1 just above the plasmon, is looked for only where the plasmon lies under 5 eV.", "The absorption of a small sphere of it in water has no strong, clear peak between 0.5 and 5 eV, but rises to 40 μm² per μm³ by 5 eV. The sphere's plasmon needs ε₁ near −3.5 and a small ε₂.", "The remaining notes are on the crystal's structure and ground state.", "The crystal's relaxation moved far from the starting structure."]}, "run_times": {"this_property": ["r²SCAN+rVV10 single point with independent-particle optics (4 atoms, 588 k-points, 294-point k-mesh for the optics, 59 bands, k·p interpolation between the k-points): 41 s on 4 vCPUs (AMD EPYC)."]}}